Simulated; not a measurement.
{"material": "amorphous Sn₇₀Mg₃₀ oxide", "nominal_atomic_percent": {"Mg": 11.11, "O": 62.96, "Sn": 25.93}, "how_its_cells_were_made": "The learned potential PET-MAD-S 1.6 cooled 6 melts of about 100 atoms (starting temperature 3300 to 3800 K) at 72 to 84 K/ps, with its pressure corrected to DFT's, to 45% of their starting temperature, and then to 300 K in a few ps. VASP, in r²SCAN+rVV10 without spin, then relaxed each glass's atoms and volume at 0 K. Springs kept the hot anions from pairing. So fast a quench leaves more disorder than a real glass has, and the composition may really crystallise or unmix.", "cell": "Number 2 of 6. One cell's values scatter about the glass's.", "atoms_in_the_cell": {"Mg": 11, "O": 63, "Sn": 26}, "structure": {"method": "A learned potential's quench, last relaxed in r²SCAN+rVV10 by our DFT code.", "cubic_cell_side_angstrom": 10.766, "positions_angstrom": {"Mg": [[4.27, 10.51, 1.54], [7.24, 4.25, 10.51], [2.88, 1.67, 4.11], [10.1, 4.64, 4.15], [1.83, 5.62, 6.58], [8.39, 9.29, 1.89], [7.64, 3.25, 4.05], [4.36, 8.39, 9.59], [6.61, 10.38, 9.64], [2.42, 5.32, 0.17], [0.25, 7.75, 4.48]], "O": [[6.45, 3.87, 5.45], [9.7, 7.42, 3.04], [2.57, 1.1, 6.0], [0.77, 4.13, 10.49], [9.89, 10.34, 2.88], [0.42, 10.01, 0.06], [3.85, 10.33, 10.37], [7.92, 2.23, 7.31], [9.08, 8.06, 0.49], [5.41, 5.38, 2.91], [7.02, 9.69, 5.58], [3.76, 3.48, 4.11], [4.34, 9.16, 5.54], [9.62, 6.69, 9.15], [8.4, 10.71, 0.33], [6.29, 4.38, 8.73], [5.59, 1.29, 5.94], [7.56, 7.68, 7.86], [0.7, 5.7, 4.92], [8.3, 5.04, 3.72], [3.43, 3.78, 9.72], [10.39, 2.2, 8.68], [10.07, 0.34, 5.94], [1.86, 7.48, 3.18], [4.23, 0.18, 3.62], [2.4, 10.0, 2.19], [2.36, 8.29, 9.55], [0.52, 7.22, 7.18], [8.97, 5.01, 0.68], [5.55, 9.8, 7.97], [3.59, 1.87, 1.46], [6.24, 6.76, 5.32], [4.16, 6.44, 10.64], [6.22, 2.31, 2.94], [4.78, 7.17, 8.0], [8.99, 2.43, 2.57], [9.13, 7.69, 5.42], [0.25, 4.77, 2.41], [4.34, 4.39, 6.96], [5.58, 3.46, 0.5], [8.86, 4.94, 6.86], [3.26, 6.09, 5.06], [0.11, 1.61, 0.6], [9.85, 2.98, 5.1], [4.94, 1.71, 8.35], [2.76, 9.92, 7.68], [6.76, 6.09, 0.09], [6.21, 8.62, 10.46], [0.98, 6.71, 0.37], [1.0, 1.49, 3.41], [0.32, 10.33, 8.36], [8.3, 10.55, 8.51], [8.38, 2.61, 10.72], [0.93, 3.85, 7.16], [2.27, 5.65, 8.62], [2.99, 4.76, 1.9], [4.47, 8.47, 2.27], [6.98, 10.57, 2.49], [1.42, 9.3, 4.97], [2.37, 1.48, 9.4], [7.93, 1.23, 4.75], [5.87, 0.84, 0.19], [7.09, 7.76, 2.48]], "Sn": [[7.88, 6.89, 4.03], [6.13, 0.39, 4.16], [3.16, 8.94, 3.79], [2.09, 5.53, 3.45], [9.73, 3.22, 7.08], [7.39, 1.48, 1.34], [0.91, 7.07, 9.17], [5.5, 6.95, 1.45], [4.47, 5.37, 8.82], [1.55, 3.23, 8.95], [4.29, 1.96, 10.31], [5.84, 8.24, 6.66], [4.6, 3.51, 2.23], [10.1, 3.4, 0.99], [1.18, 10.48, 6.52], [9.87, 1.23, 4.06], [2.02, 10.23, 9.59], [9.79, 0.54, 9.78], [6.0, 3.07, 7.22], [4.94, 5.07, 5.02], [9.28, 6.81, 7.17], [7.77, 7.49, 9.9], [0.75, 0.15, 1.85], [10.07, 6.51, 1.35], [8.09, 0.29, 6.61], [4.24, 0.23, 6.95]]}}, "density": {"method": "The volume that VASP's r²SCAN+rVV10 gave after the learned potential's quench.", "known_error": "It was 4% from the measured density (root mean square) in 45 oxide glasses and dense films.", "g_per_cm3": 5.8}, "thermal_conductivity": {"method": "Calculated by the harmonic theory of Allen and Feldman, in r²SCAN+rVV10 without spin, by our plane-wave PAW DFT code. That relaxed the cell's atoms again at its volume, to 0.003 eV/Å, and found its force constants by perturbation theory, at 500 eV and Γ. They were interpolated to 4×4×4 wavevectors, with the long-ranged forces of the Born charges. A mode's diffusivity sums its couplings to the others by the heat flux, and we gave that sum's delta function a Gaussian's standard deviation of 1.2 meV, which is four spacings of the lower half of the modes. The modes have Bose–Einstein statistics, and the structure is frozen at every temperature. Anharmonicity, the long free paths of sound waves, any electrons' heat and a film's interfaces are left out.", "known_error": "It usually reads low, and it failed its check on films. For about 55 bulk oxide glasses at room temperature, it gave a median 0.8 of the measured value, and 0.65 to 1.1 for eight in ten. About a quarter of those were measured as diffusivities, which we multiplied by our own heat capacities. For 19 oxide and nitride films the median was 0.8 too, but that range was 0.5 to 1.6, and it predicted the changes between one laboratory's films no better than assuming none. In–Zn and In–Ga–Zn oxides read 0.45 to 0.75, and no oxide of Hf or Zr could be checked. Other temperatures are nearly unchecked, and the cold values can be much lower still, as Si₃N₄'s was at 100 K.", "at_300_k_w_per_m_k": 0.855, "along_x_y_and_z_at_300_k_w_per_m_k": [0.864, 0.737, 0.964], "by_temperature_w_per_m_k": {"100 K": 0.442, "150 K": 0.602, "200 K": 0.717, "250 K": 0.798, "300 K": 0.855, "400 K": 0.925, "500 K": 0.964, "600 K": 0.987}}, "dielectric_response": {"method": "Perturbation theory in r²SCAN+rVV10 by our DFT code, on a shifted 2×2×2 mesh, with the ions' part from the harmonic modes at Γ. One soft mode can dominate that part in a cell.", "known_error": "These weren't themselves checked against measurements. In 356 oxide cells both constants were a median 2% above those of a method in VASP, whose static constant erred by about 25% against measured oxides. That one was 1.6 to 1.8 times too high for five of nine films with much La or Zr, and only 0.4 to 0.6 of the four highest measured constants, those of Nb₂O₅, SrTa₂O₆, LaLuO₃ and a bismuth borate.", "electronic_dielectric_constant": 3.93, "static_dielectric_constant": 13.8, "mean_born_charges_e": {"Mg": 2.15, "O": -2.01, "Sn": 3.96}}, "run_times": ["r²SCAN+rVV10 relaxation, perturbation theory with a field and Allen–Feldman sums in our DFT code (100 atoms): 609 s on 16 vCPUs (AMD EPYC)."]}